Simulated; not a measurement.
{"title": "an adsorbed RuO₃ taking O from the terrace, and leaving as RuO₄, on Ru(0001) with 9 O on the cell's terrace", "sort": "a metal adatom's uptake of a ligand, and its desorption", "process": "chemical etching, by neutral molecules or atoms in a vacuum, with no ions, light or solvent", "equation": "*RuO₃ + *O → RuO₄(g)", "notation": "A star marks an atom or group that is bound to the metal, and (g) one molecule in the gas. The adatom is written with every ligand that touches it, whether or not that also touches the terrace.", "surface": "Ru(0001), with one Ru adatom as *RuO₃, and 9 further O on the terrace in each cell (8.9 per nm²). A learned potential relaxed 240 arrangements, and DFT 3 of the lowest that have just those ligands on the adatom, a further O near it and a whole terrace. The lowest that kept those ligands and the terrace in DFT began the search for paths. But the energies count from a form that r²SCAN+rVV10 puts about 0.10 eV lower. It came from a later check, which compared the minima that DFT had already met with any new ones that a learned potential proposed and DFT relaxed, with the further O at any distance. Another may be lower still.", "series": [{"series": "A metal's adatom takes a ligand from the terrace and desorbs (the element that it takes: O; the atoms of that element that it already has: 3; its other ligands, which are O atoms: 0; the atoms of that element on the cell's terrace: 9)", "what_changes": "the metal and its face", "here": "Ru on Ru(0001)"}, {"series": "A metal's adatom takes a ligand from the terrace and desorbs (the metal and its face: Ru on Ru(0001); the atoms of that element that it already has: 3; its other ligands, which are O atoms: 0; the atoms of that element on the cell's terrace: 9)", "what_changes": "the element that it takes", "here": "O"}, {"series": "A metal's adatom takes a ligand from the terrace and desorbs (the metal and its face: Ru on Ru(0001); the element that it takes: O; its other ligands, which are O atoms: 0; the atoms of that element on the cell's terrace: 9)", "what_changes": "the atoms of that element that it already has", "here": 3}, {"series": "A metal's adatom takes a ligand from the terrace and desorbs (the metal and its face: Ru on Ru(0001); the element that it takes: O; the atoms of that element that it already has: 3; its other ligands, which are O atoms: 0)", "what_changes": "the atoms of that element on the cell's terrace", "here": 9}], "method": {"slab": "The slab was cut from the bulk crystal, with 4 atomic layers. The lowest 2 are held at the bulk's places. For this record DFT relaxed all but the 32 held atoms of the slab's 77 (Ru₆₅O₁₂), in a periodic cell of 10.79 by 10.79 Å at 120° (1.01 nm²) that is 22.5 Å high.", "dft": "Plane-wave PAW DFT, with a cutoff of 540 eV (around which the plane waves fade out), a 3×3 mesh of k-points shifted from Γ by 0.5 and 0.5 of a step, Gaussian smearing of 0.2 eV and a dipole correction. Each gas is one molecule in a box, at the same cutoff. Structures were converged on r²SCAN+rVV10's own forces, to 0.03 eV/Å unless a doubt says otherwise, by our optimiser, in which a learned potential only chooses the next point. Each energy is then a single point with a search for lower electronic states, magnetic ones included. The values in rev-vdW-DF2 and RPBE are such single points on r²SCAN+rVV10's structures, and not those methods' own minima or saddles. RPBE has no dispersion term, so can put a state that dispersion binds, as it does a large adsorbed molecule, far too high.", "search": "Paths were searched with the potential PET-MAD (PET-MAD-S 1.6, learned from r²SCAN without spin), with D3(BJ) added. From 8 choices of reacting atoms it relaxed 388 poses with the bonds half made, tried to climb from 19 of them to saddles, and drove the bonds from 40 other starts, and found 49 paths, repeats included. The choices were of these sorts: with O pulled along the terrace; with O pulled off the terrace. 4 of the lowest paths were then tried in DFT. Each saddle has a negative curvature in DFT, and was followed down on both sides. A lower path, or another reaction altogether, may exist. Beside those counts, a second search from 57 new starts, with another learned potential, offered DFT one further path. A further search with the first potential set a terrace's O down all around the group, and pulled it in from 3 places where it came to rest. That gave no path, or none that looked clearly better, for DFT to follow. The path from those searches leaves out a move of over 1 Å on the terrace. So a learned potential tried 267 hops, turns and uptakes, in search of a whole route, with any minima that the terrace's symmetry or an exchange of like atoms relates taken as one. DFT sized 1 route, by a few steps of relaxation at new minima, and across the proposed modes of new saddles. The record gives the best that DFT then followed, with each saddle converged and followed down on both sides. Not every saddle's vibrations were calculated, and at those without, only a few directions were tested for a second negative curvature.", "zero_point_terms": "They are harmonic, from the vibrations of 9 atoms at and around the reacting bonds, with all the others held.", "warnings": "The optimiser's points go through the program's interface for dynamics, which can warn of a trajectory's energy whenever the search jumps to an unrelated structure. A real change of electronic state at a given structure shows against its single point, and is then listed as a doubt."}, "known_errors": ["This sort of step hasn't been checked against measurements. In a related check of 14 measured bonds of H, O, Cl and I atoms to metals, r²SCAN+rVV10 overbound by a mean 12% (28% in the four with a halogen), where RPBE erred by 5%.", "In 25 such steps whose site and path were searched again, from other seeds and harder, the barrier moved by a mean 0.09 eV (16%). It fell by 0.1 to 0.2 eV in four, and rose by 0.1 to 0.5 eV in six. ", "Energies are electronic ones, extrapolated to no smearing, with no zero-point, thermal or entropy terms and no spin–orbit coupling. They hold for this slab and coverage, and the slab's size wasn't varied for this case.", "The adatom stands for one that a step edge, an ion or earlier etching has supplied, and the cost of making it isn't included. Real metals often etch through a thicker reacted layer, or as dimers and trimers, which weren't calculated."], "doubts": ["Some of these results are doubtful; see the notes after them."], "reacting_bonds": {"mechanism_searched": "The adatom binds one more O, which may also stay bound to the terrace. The path ends at the adsorbed RuO₄, if that has a minimum, and the desorption is then given only as an energy.", "bonds_to_form": ["Ru65–O72"], "bonds_free_to_break_or_stay": ["Ru58–O72", "Ru62–O72", "Ru63–O72"]}, "outcome": "4 saddles were found on the path. The step's largest rise is from the surface before the step to the products apart. The barrier's saddle is that of a move before the uptake, with the new bond's atoms still 3.0 Å apart. The new bond forms over another saddle than the barrier's, which r²SCAN+rVV10 puts at +0.75 eV from the surface before the step. At the path's end the new ligand is on 2 terrace atoms.", "values": [{"quantity": "barrier", "definition": "The energy of saddle 3 less that of the surface before the step. It's the path's largest rise from a minimum to a later saddle.", "eV": {"r²SCAN+rVV10": 0.79, "rev-vdW-DF2": 0.8}, "zero_point_term_to_add_eV": {"r²SCAN+rVV10": -0.03}}, {"quantity": "reverse barrier", "definition": "The energy of saddle 4 less that of the path's end. It's the largest such rise on the way back from the path's end, from a minimum that has the new bond, and before any clearly lower one that lacks it.", "eV": {"r²SCAN+rVV10": 0.1, "rev-vdW-DF2": 0.12, "RPBE": 0.13}, "agreement": "The slab's 2 methods with dispersion span 0.02 eV."}, {"quantity": "largest rise", "definition": "Each method's own largest rise from one state to a later one, between the reactants and the products, among the states that it calculated. In r²SCAN+rVV10 it's from the surface before the step to the products apart.", "eV": {"r²SCAN+rVV10": 4.02, "rev-vdW-DF2": 3.39}, "zero_point_term_to_add_eV": {"r²SCAN+rVV10": 0.0}}, {"quantity": "reaction energy", "definition": "The energy of the products apart less that of the surface before the step. It's negative where the step releases energy. The surface after is the lowest of 4 relaxed forms.", "eV": {"r²SCAN+rVV10": 4.02, "rev-vdW-DF2": 3.39}, "zero_point_term_to_add_eV": {"r²SCAN+rVV10": 0.0}}, {"quantity": "reaction energy before anything leaves", "definition": "The energy of the path's end less that of the surface before the step. The path's end may not be the adsorbed product's lowest form.", "eV": {"r²SCAN+rVV10": 0.65}, "zero_point_term_to_add_eV": {"r²SCAN+rVV10": -0.03}}, {"quantity": "desorption energy of what leaves", "definition": "The energy of the products apart less that of the path's end. It includes the surface's relaxation afterwards, and no barrier to it was searched for. The path's end may not be the adsorbed product's lowest form.", "eV": {"r²SCAN+rVV10": 3.37, "rev-vdW-DF2": 2.78, "RPBE": 1.01}, "agreement": "The slab's 2 methods with dispersion agree on the sign, and span 0.59 eV, or 18% of r²SCAN+rVV10's value. RPBE, without dispersion, has the same sign as r²SCAN+rVV10.", "zero_point_term_to_add_eV": {"r²SCAN+rVV10": 0.03}}, {"quantity": "reaction energy to the lowest adsorbed product found", "definition": "The energy of the lowest adsorbed product found, less that of the surface before the step. It came from a later check, which compared the minima that DFT had already met with any new ones that a learned potential proposed and DFT relaxed. No path to it is given. In it the adatom is on 1 terrace atom, and has O at 1.64 Å (clear of the terrace), O at 1.93 Å (on 2 terrace atoms), O at 1.94 Å (on 2 terrace atoms) and O at 1.94 Å (on 2 terrace atoms).", "eV": {"r²SCAN+rVV10": 0.53}}, {"quantity": "desorption energy from the lowest adsorbed product found", "definition": "The energy of the products apart less that of this adsorbed product. No barrier to it was searched for.", "eV": {"r²SCAN+rVV10": 3.49, "rev-vdW-DF2": 2.84, "RPBE": 1.14}, "agreement": "The slab's 2 methods with dispersion agree on the sign, and span 0.65 eV, or 19% of r²SCAN+rVV10's value. RPBE, without dispersion, has the same sign as r²SCAN+rVV10."}], "rate_constants": {"about": "log₁₀ of rates in s⁻¹ over one saddle at one site, by harmonic transition-state theory. Each takes its method's energies, and r²SCAN+rVV10's quantum vibrations of the atoms that the zero-point terms cover, with those under 50 cm⁻¹ raised to that. The spread is that of the methods with dispersion. It isn't the whole error, since tunnelling, other paths, anharmonic motion and the other atoms' entropy are left out. None is given where a barrier is too low for the theory, or from a molecule that the method binds by under 3kT. They haven't been checked against measurements, and aren't rates of growth or etching.", "tables": [{"of": "From the surface before the step over saddle 3. The products lie above this saddle, so the whole step can be far slower.", "rates": [{"celsius": 25, "log10_per_second": {"r²SCAN+rVV10": -0.4, "rev-vdW-DF2": -0.7, "RPBE": -4.3}, "spread_in_decades": 0.3}, {"celsius": 250, "log10_per_second": {"r²SCAN+rVV10": 5.2, "rev-vdW-DF2": 5.1, "RPBE": 3.0}, "spread_in_decades": 0.1}, {"celsius": 600, "log10_per_second": {"r²SCAN+rVV10": 8.3, "rev-vdW-DF2": 8.2, "RPBE": 6.9}, "spread_in_decades": 0.1}]}]}, "notes": ["Where two minima follow each other on the path, the saddle between them wasn't located. They can differ in conformation or in bonding.", "In the surface after the step the other adsorbed O atoms are in the lowest arrangement that was relaxed for this record, so the energies to the gas include their rearranging."], "states": {"about": "All of these are r²SCAN+rVV10's, unless a key names another method. An atom's number is its place in the cell, and a bonded neighbour is any atom within about 1.3 times the sum of the covalent radii, which at a saddle can be a mere contact. Energies count from the surface before the step, with any arriving gas far away. An imaginary wavenumber is from DFT's curvature along a direction that the optimiser's model gave, so its size is a lower limit. Atoms' moments are Hirshfeld's. Where a molecule has no bound empty level, its LUMO is a state of its box. A d band's centre is taken from 10 eV below the Fermi level to 5 eV above. The dipole is the whole cell's, and is positive where its positive end is on top.", "in_order": [{"state": "the surface before the step", "is": "a minimum", "energy_eV": 0.0, "lengths_Å": {"Ru65–O72": 3.47, "Ru58–O72": 1.99, "Ru62–O72": 2.01, "Ru63–O72": 1.97}, "bonded_neighbours_Å": {"Ru58": "O72 1.99, O66 2.06, 10 Ru at 2.56 to 2.98", "Ru62": "O70 1.98, O71 1.99, O72 2.01, 9 Ru at 2.68 to 2.77", "Ru63": "O72 1.97, O77 2.01, 9 Ru at 2.50 to 2.86", "Ru65": "O67 1.66, O68 1.81, O66 1.92, Ru54 2.45, Ru58 2.98, Ru59 3.04", "O72": "Ru63 1.97, Ru58 1.99, Ru62 2.01"}, "bader_charges_e": {"Ru58": 0.46, "Ru62": 0.76, "Ru63": 0.54, "Ru65": 1.5, "O72": -0.83}, "work_function_eV": 6.34, "d_band_centres_from_the_fermi_level_eV": {"Ru58": -2.05, "Ru62": -2.2, "Ru63": -2.05, "Ru65": -2.1}, "dipole_e_Å": -0.67}, {"state": "the path's start", "is": "a minimum", "energy_eV": 0.0, "lengths_Å": {"Ru65–O72": 3.47, "Ru58–O72": 1.99, "Ru62–O72": 2.01, "Ru63–O72": 1.97}}, {"state": "saddle 1", "is": "a saddle", "energy_eV": 0.62, "lengths_Å": {"Ru65–O72": 3.24, "Ru58–O72": 1.98, "Ru62–O72": 1.99, "Ru63–O72": 1.98}, "angles_deg": {"Ru58–O72–Ru65": 59, "Ru62–O72–Ru65": 144, "Ru63–O72–Ru65": 103}, "imaginary_wavenumber_per_cm": 195, "bonded_neighbours_Å": {"Ru58": "O72 1.98, O66 2.10, 10 Ru at 2.56 to 2.89", "Ru62": "O70 1.98, O71 1.99, O72 1.99, 9 Ru at 2.67 to 2.77", "Ru63": "O72 1.98, O77 2.02, 9 Ru at 2.51 to 2.89", "Ru65": "O67 1.74, O68 1.80, O66 1.91, Ru54 2.52, Ru59 2.56, Ru58 2.78", "O72": "Ru63 1.98, Ru58 1.98, Ru62 1.99"}, "bader_charges_e": {"Ru58": 0.46, "Ru62": 0.77, "Ru63": 0.54, "Ru65": 1.37, "O72": -0.84}, "moments_muB": {"cell": 0.45, "Ru58": 0.02, "Ru62": 0.01, "Ru63": 0.0, "Ru65": 0.32, "O72": 0.0}, "work_function_eV": 6.19}, {"state": "intermediate 1", "is": "a minimum", "energy_eV": 0.52, "lengths_Å": {"Ru65–O72": 3.16, "Ru58–O72": 1.98, "Ru62–O72": 1.99, "Ru63–O72": 1.99}, "other_bonds_since_the_reactants": "Ru55–O67 formed"}, {"state": "saddle 2", "is": "a saddle", "energy_eV": 0.53, "lengths_Å": {"Ru65–O72": 3.09, "Ru58–O72": 1.99, "Ru62–O72": 1.99, "Ru63–O72": 1.99}, "angles_deg": {"Ru58–O72–Ru65": 59, "Ru62–O72–Ru65": 144, "Ru63–O72–Ru65": 103}, "imaginary_wavenumber_per_cm": 101, "bonded_neighbours_Å": {"Ru58": "O72 1.99, O66 2.13, 10 Ru at 2.56 to 2.89", "Ru62": "O70 1.98, O71 1.99, O72 1.99, 9 Ru at 2.67 to 2.77", "Ru63": "O72 1.99, O77 2.02, 9 Ru at 2.50 to 2.89", "Ru65": "O68 1.80, O67 1.82, O66 1.90, Ru54 2.53, Ru59 2.53, Ru58 2.69", "O72": "Ru63 1.99, Ru58 1.99, Ru62 1.99"}, "bader_charges_e": {"Ru58": 0.45, "Ru62": 0.77, "Ru63": 0.54, "Ru65": 1.29, "O72": -0.84}, "work_function_eV": 6.04, "dipole_e_Å": -0.49, "other_bonds_since_the_reactants": "Ru55–O67 formed"}, {"state": "intermediate 2", "is": "a minimum", "energy_eV": 0.45, "lengths_Å": {"Ru65–O72": 3.01, "Ru58–O72": 1.99, "Ru62–O72": 1.99, "Ru63–O72": 1.98}, "other_bonds_since_the_reactants": "Ru54–O67 and Ru55–O67 formed"}, {"state": "saddle 3", "is": "a saddle", "energy_eV": 0.79, "lengths_Å": {"Ru65–O72": 3.02, "Ru58–O72": 1.99, "Ru62–O72": 1.98, "Ru63–O72": 1.98}, "angles_deg": {"Ru58–O72–Ru65": 59, "Ru62–O72–Ru65": 143, "Ru63–O72–Ru65": 104}, "imaginary_wavenumber_per_cm": 209, "bonded_neighbours_Å": {"Ru58": "O72 1.99, O66 2.09, 10 Ru at 2.57 to 2.86", "Ru62": "O70 1.98, O71 1.98, O72 1.98, 9 Ru at 2.68 to 2.77", "Ru63": "O72 1.98, O77 2.02, 9 Ru at 2.50 to 2.86", "Ru65": "O68 1.70, O67 1.89, O66 1.90, Ru54 2.53, Ru59 2.62, Ru58 2.62", "O72": "Ru63 1.98, Ru62 1.98, Ru58 1.99"}, "bader_charges_e": {"Ru58": 0.46, "Ru62": 0.77, "Ru63": 0.53, "Ru65": 1.33, "O72": -0.83}, "work_function_eV": 6.15, "dipole_e_Å": -0.56, "other_bonds_since_the_reactants": "Ru54–O67 and Ru55–O67 formed, and Ru59–O68 parted"}, {"state": "intermediate 3", "is": "a minimum", "energy_eV": 0.35, "lengths_Å": {"Ru65–O72": 2.86, "Ru58–O72": 2.0, "Ru62–O72": 2.0, "Ru63–O72": 1.98}, "bonded_neighbours_Å": {"Ru58": "O72 2.00, O66 2.02, 10 Ru at 2.58 to 2.84", "Ru62": "O70 1.98, O71 1.99, O72 2.00, 9 Ru at 2.68 to 2.76", "Ru63": "O72 1.98, O77 2.01, 9 Ru at 2.50 to 2.84", "Ru65": "O68 1.66, O67 1.91, O66 1.93, Ru59 2.57, Ru58 2.63, Ru54 2.76", "O72": "Ru63 1.98, Ru62 2.00, Ru58 2.00"}, "bader_charges_e": {"Ru58": 0.45, "Ru62": 0.76, "Ru63": 0.52, "Ru65": 1.41, "O72": -0.85}, "work_function_eV": 6.38, "dipole_e_Å": -0.69, "other_bonds_since_the_reactants": "Ru54–O67 and Ru55–O67 formed, and Ru59–O68 parted"}, {"state": "intermediate 4", "is": "a minimum", "energy_eV": 0.48, "lengths_Å": {"Ru65–O72": 2.86, "Ru58–O72": 1.98, "Ru62–O72": 2.0, "Ru63–O72": 2.0}, "other_bonds_since_the_reactants": "Ru54–O66, Ru54–O67 and Ru55–O67 formed, and Ru59–O68 parted"}, {"state": "saddle 4", "is": "a saddle", "energy_eV": 0.75, "lengths_Å": {"Ru65–O72": 2.24, "Ru58–O72": 1.99, "Ru62–O72": 2.45, "Ru63–O72": 2.02}, "angles_deg": {"Ru58–O72–Ru65": 79, "Ru62–O72–Ru65": 152, "Ru63–O72–Ru65": 107}, "imaginary_wavenumber_per_cm": 199, "bonded_neighbours_Å": {"Ru58": "O72 1.99, O66 2.07, 10 Ru at 2.63 to 2.79", "Ru62": "O70 1.97, O71 1.99, 9 Ru at 2.65 to 2.78", "Ru63": "O77 2.00, O72 2.02, 9 Ru at 2.52 to 2.79", "Ru65": "O68 1.66, O67 1.99, O66 2.02, O72 2.24, Ru59 2.45, Ru58 2.71, Ru54 2.78", "O72": "Ru58 1.99, Ru63 2.02, Ru65 2.24"}, "bader_charges_e": {"Ru58": 0.43, "Ru63": 0.52, "Ru65": 1.44, "O72": -0.89}, "work_function_eV": 6.31, "dipole_e_Å": -0.65, "other_bonds_since_the_reactants": "Ru54–O66, Ru54–O67 and Ru55–O67 formed, and Ru59–O68 parted"}, {"state": "the path's end", "is": "a minimum", "energy_eV": 0.65, "lengths_Å": {"Ru65–O72": 2.01, "Ru58–O72": 2.01, "Ru62–O72": 2.86, "Ru63–O72": 2.05}, "bonded_neighbours_Å": {"Ru58": "O72 2.01, O66 2.06, 10 Ru at 2.65 to 2.84", "Ru62": "O70 1.98, O71 1.99, 9 Ru at 2.63 to 2.76", "Ru63": "O77 1.99, O72 2.05, 9 Ru at 2.56 to 2.79", "Ru65": "O68 1.65, O67 1.99, O72 2.01, O66 2.12, Ru59 2.45, Ru58 2.84, Ru54 2.85", "O72": "Ru58 2.01, Ru65 2.01, Ru63 2.05"}, "bader_charges_e": {"Ru58": 0.45, "Ru62": 0.54, "Ru63": 0.51, "Ru65": 1.5, "O72": -0.88}, "work_function_eV": 6.26, "dipole_e_Å": -0.62, "other_bonds_since_the_reactants": "Ru54–O66, Ru54–O67 and Ru55–O67 formed, and Ru59–O68 parted"}, {"state": "the surface after the step", "is": "a minimum", "bonded_neighbours_Å": {"Ru58": "O69 1.99, O76 1.99, 9 Ru at 2.60 to 2.79", "Ru62": "O77 1.99, O69 1.99, 9 Ru at 2.60 to 2.80", "Ru63": "O69 1.98, 9 Ru at 2.58 to 2.79"}, "bader_charges_e": {"Ru58": 0.5, "Ru62": 0.5, "Ru63": 0.28}, "work_function_eV": 5.93, "dipole_e_Å": -0.44}, {"state": "the leaving gas", "is": "a molecule of RuO₄", "lengths_Å": {"Ru65–O72": 1.68}, "bonded_neighbours_Å": {"Ru65": "O66 1.68, O72 1.68, O67 1.68, O68 1.68", "O72": "Ru65 1.68"}, "bader_charges_e": {"Ru65": 2.42}, "homo_lumo_gap_eV": {"r²SCAN+rVV10": 3.5}}]}, "structures": {"about": "Positions in Å of the reacting groups and the atoms that hold them, with the vacuum along +z. The minima and saddles are r²SCAN+rVV10's. The slab is periodic in its plane, so two bonded atoms may be printed a cell apart.", "the path's start": "Ru53 4.01 0.88 12.42; Ru54 2.64 3.12 12.27; Ru55 1.37 5.45 12.33; Ru58 5.33 3.07 12.39; Ru59 3.98 5.43 12.34; Ru62 8.06 3.14 12.46; Ru63 6.73 5.57 12.39; Ru65 3.35 3.48 14.58; O66 4.59 2.11 14.05; O67 2.21 2.95 15.66; O68 3.82 5.20 14.30; O72 6.63 3.99 13.58", "saddle 1": "Ru53 3.99 0.88 12.43; Ru54 2.67 3.11 12.16; Ru55 1.39 5.39 12.44; Ru58 5.31 3.07 12.44; Ru59 4.00 5.47 12.42; Ru62 8.06 3.13 12.45; Ru63 6.76 5.57 12.38; Ru65 3.52 3.91 14.39; O66 4.42 2.25 14.15; O67 1.83 4.22 14.63; O68 4.38 5.50 14.37; O72 6.66 3.99 13.57", "saddle 2": "Ru53 4.01 0.88 12.43; Ru54 2.65 3.10 12.20; Ru55 1.43 5.37 12.48; Ru58 5.34 3.07 12.42; Ru59 4.03 5.51 12.43; Ru62 8.06 3.13 12.45; Ru63 6.78 5.58 12.39; Ru65 3.68 3.90 14.36; O66 4.47 2.18 14.14; O67 1.90 4.28 14.21; O68 4.42 5.54 14.39; O72 6.67 3.99 13.58", "saddle 3": "Ru53 4.01 0.89 12.44; Ru54 2.64 3.12 12.25; Ru55 1.42 5.41 12.44; Ru58 5.35 3.08 12.43; Ru59 4.02 5.47 12.34; Ru62 8.07 3.13 12.45; Ru63 6.76 5.57 12.39; Ru65 3.78 3.85 14.39; O66 4.60 2.15 14.14; O67 1.94 3.99 13.99; O68 4.48 5.32 14.90; O72 6.69 4.00 13.58", "saddle 4": "Ru53 4.02 0.83 12.35; Ru54 2.69 3.12 12.44; Ru55 1.46 5.40 12.45; Ru58 5.37 3.10 12.40; Ru59 4.04 5.50 12.23; Ru62 8.05 3.13 12.42; Ru63 6.72 5.54 12.46; Ru65 4.15 4.41 14.42; O66 4.08 2.46 13.88; O67 2.20 4.29 14.03; O68 4.40 5.44 15.69; O72 6.29 4.12 13.83", "the path's end": "Ru53 4.01 0.86 12.36; Ru54 2.68 3.13 12.44; Ru55 1.44 5.40 12.44; Ru58 5.41 3.11 12.43; Ru59 4.03 5.51 12.25; Ru62 8.07 3.12 12.37; Ru63 6.69 5.50 12.51; Ru65 4.07 4.53 14.49; O66 4.05 2.51 13.85; O67 2.15 4.28 14.01; O68 4.10 5.60 15.76; O72 5.99 4.25 13.98"}, "notes_on_the_results": {"doubts": ["Another proposed path, which might be lower, came to nothing in DFT. The path has a hump, at which no saddle was found.", "At saddle 3 none of the step's own bonds is clearly forming or breaking: each is either well beyond a bond's length or little changed by the unstable mode, in which O68 moves most. So it's either a very loose saddle or that of another motion on the way, such as a group's turning. Values that rest on it are this path's, and a better path may lie lower.", "The single point of saddle 1 has a force of 0.10 eV/Å, where the run that made its structure had 0.01. That run had no spin, and the single point has moments."]}, "run_times": ["search for an adatom's site with the learned potential PET-MAD and D3(BJ), 2 runs (77 atoms): 398 to 695 s each on 16 vCPUs (AMD EPYC, Intel Xeon).", "r²SCAN+rVV10 relaxation, with the learned potential PET-MAD choosing the steps, 14 runs (72 to 77 atoms): 154 to 558 s each on 16 vCPUs (AMD EPYC, AMD EPYC 9755, Intel Xeon).", "r²SCAN+rVV10 single point, with a search for lower electronic states, 27 runs (72 to 77 atoms): 515 to 3,115 s each on 16 vCPUs (AMD EPYC, AMD EPYC 9755, Intel Xeon, Intel Xeon 6975P-C).", "r²SCAN+rVV10 relaxations of a molecule in the DFT code, from several shapes and spins (5 atoms): 162 s on 8 vCPUs (AMD EPYC).", "starts for a second search with the learned potential PET-MAD and D3(BJ), 2 runs (77 atoms): 179 to 227 s each on 8 vCPUs (Intel Xeon).", "searches for saddles and their ends with a learned potential, and not DFT, 7 runs (77 atoms): 27 to 96 s each on one shared H100.", "single points on a second search's paths with the learned potential PET-MAD and D3(BJ), 2 runs (77 atoms): 87 to 137 s each on 4 vCPUs (AMD EPYC, Intel Xeon).", "search for the step's paths with the learned potential PET-MAD and D3(BJ), 2 runs (77 atoms): 2,008 to 2,587 s each on 16 vCPUs (AMD EPYC).", "r²SCAN+rVV10 search for saddles and their ends in the DFT code, with the learned potential PET-MAD choosing the steps, 2 runs (77 atoms): 7,088 to 21,541 s each on 16 vCPUs (AMD EPYC, AMD EPYC 9755).", "relaxations with the learned potential PET-MAD and D3(BJ) (72 atoms): 319 s on 8 vCPUs (AMD EPYC).", "r²SCAN+rVV10 relaxation of a molecule in the DFT code, with the learned potential PET-MAD choosing the steps, 2 runs (5 atoms): 33 to 34 s each on 8 vCPUs (AMD EPYC).", "r²SCAN+rVV10 single point of a molecule in the DFT code, with a search for lower electronic states, 2 runs (5 atoms): 46 to 52 s each on 8 vCPUs (AMD EPYC).", "rev-vdW-DF2 single point of a molecule in the DFT code, with a search for lower electronic states (5 atoms): 19 s on 8 vCPUs (AMD EPYC).", "RPBE single point of a molecule in the DFT code, with a search for lower electronic states (5 atoms): 13 s on 8 vCPUs (AMD EPYC).", "rev-vdW-DF2 single point, with a search for lower electronic states, 3 runs (77 atoms): 685 to 878 s each on 16 vCPUs (AMD EPYC 9755).", "RPBE single point, with a search for lower electronic states, 3 runs (77 atoms): 730 to 853 s each on 16 vCPUs (AMD EPYC 9755).", "rev-vdW-DF2 single points on 4 structures in the DFT code, with a search for lower electronic states (77 atoms): 3,617 s on 16 vCPUs (AMD EPYC 9755).", "RPBE single points on 4 structures in the DFT code, with a search for lower electronic states (77 atoms): 3,126 s on 16 vCPUs (AMD EPYC 9755).", "r²SCAN+rVV10 force constants by finite differences in the DFT code, 8 runs (72 to 77 atoms): 1,400 to 3,451 s each on 16 vCPUs (AMD EPYC, AMD EPYC 9755, Intel Xeon, Intel Xeon 6975P-C).", "r²SCAN+rVV10 force constants by finite differences in the DFT code (5 atoms): 101 s on 8 vCPUs (AMD EPYC).", "search for paths from an adatom's other sides with the learned potential PET-MAD and D3(BJ) (77 atoms): 1,267 s on 16 vCPUs (Intel Xeon).", "relaxations with a learned potential, and not DFT (77 atoms): 1 s on one shared H100.", "r²SCAN+rVV10 rough relaxation of a proposed saddle across its mode in the DFT code, with the learned potential PET-MAD choosing the steps, 5 runs (77 atoms): 139 to 313 s each on 16 vCPUs (AMD EPYC 9755, Intel Xeon 6975P-C).", "r²SCAN+rVV10 rough relaxation of a proposed minimum in the DFT code, with the learned potential PET-MAD choosing the steps, 4 runs (77 atoms): 162 to 200 s each on 16 vCPUs (AMD EPYC 9755).", "rev-vdW-DF2 single points on 5 structures in the DFT code, with a search for lower electronic states (77 atoms): 3,186 s on 16 vCPUs (AMD EPYC 9755).", "RPBE single points on 5 structures in the DFT code, with a search for lower electronic states (77 atoms): 3,300 s on 16 vCPUs (AMD EPYC 9755)."]}